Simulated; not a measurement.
{"formula": "TiGeMoO6", "space_group": "P-31c", "property": "relaxed structure and formation energy", "method": {"name": "r²SCAN+U (U = 1.4 eV on Ti and 2.7 eV on Mo)", "program": "dft", "known_error": "On oxides and halides with a U in our tests, it missed measured formation enthalpies by 0.03 eV per atom and volumes by 1% on average. Its competing phases and elements may have used any of our builds. Put on one zero, their energies agreed within 0.13 meV per atom in nine of ten, but about one magnetic run in fifty ended in another state."}, "notes": ["A learned potential took the relaxation's first steps, and DFT finished it. No distortion of lower symmetry was looked for, except any that an order of spins or orbitals brings, so the crystal may be unstable against one.", "The hull is built from a list of measured and predicted phases of these elements, in the same method. Most of those were relaxed by a learned potential and then loosely by DFT, which in a few left the potential's cell as it was.", "The energies of the metals with a U, and of O₂, F₂ and Cl₂, each have a shift that is fitted to measured formation enthalpies.", "Through its 6 O, Ti shares edges with 3 Ge, and corners with 6 Mo. Through its 6 O, Ge shares edges with 3 Ti, and corners with 6 Mo. Through its 6 O, Mo shares corners with 6 Ti and 6 Ge.", "Our list of phases has no other structure of this formula, so none was compared.", "Its gap is called direct or indirect in the zone of the magnetic cell, which is twice as large as the crystal's primitive cell and folds its bands.", "The gap in r²SCAN+U may be too narrow, but a U on Mo or W can also open a gap in a crystal that is really a metal.", "r²SCAN+U can choose the wrong magnetic order, or give one to a crystal that really has none."], "caution": "Some of these results are doubtful; see the notes after them.", "values": {"formation_energy_eV_per_atom": -2.344, "energy_above_hull_meV_per_atom": 80, "band_gap_eV": 1.35, "gap_is_direct": true, "least_direct_gap_eV": 1.35, "density_g_per_cm3": 5.56, "volume_Å3_per_atom": 10.36, "magnetic_order": "antiferromagnetic", "kind_of_order_is_decided_in_this_method": true, "net_moment_μB_per_formula_unit": 0.0, "dimensions_of_bonding": 3, "is_polar": false, "nearest_neighbours_Å": {"Ge–O": 1.89, "Ti–O": 1.96, "Mo–O": 2.06}, "neighbours": {"Ti": "6 O at 1.96 Å [TiO₆ octahedron, angles 83 to 95°]", "Ge": "6 O at 1.89 Å [GeO₆ octahedron, angles 86 to 93°]", "Mo": "6 O at 2.06 Å [MoO₆ octahedron]", "O": "1 Ge at 1.89 Å, 1 Ti at 1.96 Å and 1 Mo at 2.06 Å"}, "shortest_distances_of_other_pairs_Å": {"Ti–Ge": 2.85, "Ti–Mo": 3.61, "Ge–Mo": 3.61}, "lowest_mixture_of_other_formulas": [{"formula": "GeO2", "space_group": "P4_2/mnm", "share_of_atoms": 0.333, "formation_energy_eV_per_atom": -1.917, "structure_is_from": "the Materials Project"}, {"formula": "MoO2", "space_group": "P4_2/mnm", "share_of_atoms": 0.333, "formation_energy_eV_per_atom": -2.052, "structure_is_from": "the Materials Project"}, {"formula": "TiO2", "space_group": "I4_1/amd", "share_of_atoms": 0.333, "formation_energy_eV_per_atom": -3.301, "structure_is_from": "the Materials Project"}], "energy_above_that_mixture_meV_per_atom": 80}, "structure": {"cell": {"a": 4.93, "c": 8.86}, "sites": [["Ti", "2c", "1/3", "2/3", 0.25], ["Ge", "2d", "2/3", "1/3", 0.25], ["Mo", "2b", 0, 0, 0], ["O", "12i", 0.01, 0.3471, 0.6334]], "relaxed_in": "r²SCAN+U (U = 1.4 eV on Ti and 2.7 eV on Mo)", "before_relaxation": {"source": "a calculated one from the Alexandria database", "space_group": "P-31c", "cell": {"a": 4.986, "c": 9.021}, "sites": [["Ti", "2c", "1/3", "2/3", 0.25], ["Ge", "2d", "2/3", "1/3", 0.25], ["Mo", "2b", 0, 0, 0], ["O", "12i", 0.0081, 0.3468, 0.634]]}}, "notes_on_the_results": {"notes": ["The formation energy is relative to Ti's fitted energy, diamond Ge, Mo's fitted energy and O₂'s fitted energy.", "The TiO₂ in the mixture lies 8 meV per atom below its usual form, which is in space group P4_2/mnm (COD 9001681).", "Occupations of the d shells' natural orbitals, out of 1 for each spin, with U = 2.7 eV on Mo and 1.4 eV on Ti: Ti, 0.31, 0.30, 0.16, 0.15, 0.14 in both spins; Mo, majority 0.97 × 2, 0.34 × 2, 0.29 and minority 0.31 × 2, 0.20, 0.12 × 2.", "The electrons with a U may settle in several states, and this is the lowest that a search found in this cell."]}, "run_times": {"relaxation_and_ground_state": ["The learned potential PET-MAD, first guess at the structure, which DFT may not use (18 atoms): 19 s on 4 vCPUs (AMD EPYC).", "r²SCAN+U single point, 6 runs (spin-polarised): from 11 s (18 atoms, 75 k-points) to 25 s (36 atoms, 16 k-points, light settings) on 4 vCPUs (AMD EPYC), summing to 1.9 min.", "r²SCAN+U single point, 9 runs (spin-polarised): from 9 s (18 atoms, 144 k-points, light settings) to 70 s (72 atoms, 48 k-points, light settings) on 16 vCPUs, summing to 4.5 min.", "r²SCAN+U search for the lowest filling of the orbitals, 2 runs (spin-polarised, light settings): 37 s (36 atoms, 12 k-points) and 1.9 min (18 atoms, 18 k-points) on 4 vCPUs (AMD EPYC).", "r²SCAN+U relaxation (18 atoms, 144 k-points, spin-polarised, 6 steps): 17 s on 16 vCPUs (AMD EPYC).", "r²SCAN+U single point (18 atoms, 144 k-points, light settings): 12 s on 4 vCPUs (AMD EPYC).", "r²SCAN+U single point with band energies, 2 runs (36 atoms, 160 k-points, spin-polarised): 50 s (bands at 30 k-points) and 66 s (bands at 73 k-points) on 16 vCPUs (AMD EPYC).", "Together these used 2.1 vCPU-hours."]}}